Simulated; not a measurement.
{"material": "amorphous Tb₀.₉Hf₀.₁O₁.₅₅ on Ga₂AsP", "family": "amorphous insulators on silicon, germanium and other cubic channels", "design": {"channel": "Ga2AsP", "host": "Tb", "guest": "Hf", "share": 0.1, "nitrogen": 0}, "what": "one periodic stack of amorphous Tb₀.₉Hf₀.₁O₁.₅₅ and Ga₂AsP(001), with two interfaces", "formula": "Ga48Hf5Tb42As20O85P20", "method": "A stack is periodic, with two abrupt interfaces on Ga₂AsP(001), and has no native oxide, interlayer, hydrogen or fixed charge. Both of the channel's faces end in Ga. The insulator has just enough extra anions to take the electrons of the faces' cut bonds. The channel is an unstrained, ordered cell of eight atoms, and not a random alloy. The insulator was melted and quenched between the faces by the learned potential PET-MAD, with every mass set to 25 u, under restraints that keep the channel whole, its back bonds free of anions, the anions apart and the film unpolarised. Then r²SCAN relaxed it for up to about eight steps at one k-point, with the channel's inner planes held, and lined up the two sides by the potentials at their atoms. The insulator's edges are medians over 6 cells of the glass alone, which PET-MAD quenched and r²SCAN relaxed. They are from PBE0 with 1/ε∞ of exact exchange, in one snapshot of PET-MAD's zero-point and 300 K vibrations. The channel's edges are HSE06's at r²SCAN's lattice, with the valence edge raised as spin–orbit coupling raises r²SCAN's. The code is our DFT code, but for the channel's lattice and spin–orbit shift and the glass's ε∞, which are VASP's.", "check_against_measurements": {"summary": "This method failed its check, against internal photoemission from one group on 12 channels and photoemission from seven groups on silicon. Between channels, a change in the insulator's conduction edge over the channel's valence edge was 0.68 eV off (root mean square), where 0.5 was allowed and predicting no change gives 0.70. A change of insulator was 0.69 eV off for electrons, against 0.64, and 0.87 for holes, against 0.92. Without silica, both were about twice as far off as predicting no change. Against internal photoemission, the conduction edges of insulators other than silica lay 0.5 eV too low on silicon, on average, and 0.5 eV too high on germanium. Barriers for holes were 0.7 eV too high on average, and Al₂O₃'s and HfO₂'s on silicon 0.9 to 2.3 eV too high. Nine of the alloy channels weren't compared, SiGe among them. The channel's gap, which the barrier for electrons subtracts, is unchecked, as are the density, the permittivity and the bonds.", "properties": {}}, "known_limit": "Where our DFT code holds a lanthanide's 4f shell in the core, it uses pslibrary's PAW files with an added f projector. That projector was set by agreement with VASP, so a repeat in VASP isn't wholly independent.", "caveats": ["The potential feels no long-range field, and it sets where the ions near the interface end up, and so the interface's dipole. Melting eight pairs again in r²SCAN moved their mean barriers by up to 0.7 eV, and the standard errors leave that out.", "A stack has a gap if r²SCAN gives it over 0.3 eV at its one k-point. The others are averaged in, and the mean is unsound if they are the majority.", "The learned potential treated Tb as Y. DFT has Tb with its 4f shell in the core, so the edges leave out any 4f levels.", "By our own rule, a cell is partly crystallised if its cations' strongest Bragg peak is over half a perfect crystal's. Glassy ones have 0.15 to 0.4 of it, and some lie between.", "The hybrid's gaps of these glasses can miss those of real films by about 2 eV either way. Silica's is 9.9 eV against a measured 8.9 (Afanas'ev and Stesmans, 2000)."], "this_stack": {"electron_barrier_ev": 1.269, "hole_barrier_ev": 2.622, "r2scan_gap_at_one_k_point_ev": 2.013}, "mean_of_all_stacks": {"electron_barrier_ev": 1.497, "hole_barrier_ev": 2.395, "percent_with_a_gap": 100.0}, "partly_crystallised": false, "strongest_bragg_peak_of_the_cations": 0.294, "mean_atom_of_the_channel_faces": {"bonds_to_insulator_anions": 2.0, "bonds_to_insulator_cations": 0.0, "bonds_along_the_face": 0.0, "share_with_under_four_bonds": 0.0}, "largest_force_left_ev_angstrom": 0.093, "quench_ps": 13.8, "structure_from_learned_potential": {"lattice_angstrom": [[11.115, 0.0, 0.0], [0.0, 11.115, 0.0], [0.0, 0.0, 32.583]], "sites_fractional": [["Ga", 0.0186, 0.0391, 0.4395], ["Ga", 0.2436, 0.2362, 0.4355], ["Ga", 0.9733, 0.4968, 0.4254], ["Ga", 0.2496, 0.7682, 0.4326], ["Ga", 0.4788, 0.9798, 0.4215], ["Ga", 0.7782, 0.2628, 0.4228], ["Ga", 0.5408, 0.4998, 0.4287], ["Ga", 0.7363, 0.7435, 0.4251], ["P", 0.1293, 0.3805, 0.3905], ["As", 0.368, 0.1297, 0.3843], ["P", 0.1206, 0.8841, 0.3898], ["As", 0.3745, 0.6173, 0.3927], ["P", 0.6336, 0.3691, 0.3813], ["As", 0.89, 0.1209, 0.384], ["P", 0.6251, 0.8765, 0.3835], ["As", 0.8734, 0.6336, 0.3802], ["Ga", 0.0119, 0.2547, 0.3428], ["Ga", 0.2418, 0.9985, 0.3424], ["Ga", 0.0104, 0.7579, 0.3419], ["Ga", 0.2481, 0.5016, 0.3448], ["Ga", 0.5042, 0.2499, 0.3409], ["Ga", 0.7492, 0.0023, 0.3417], ["Ga", 0.4992, 0.7431, 0.3437], ["Ga", 0.7463, 0.5017, 0.3394], ["P", 0.125, 0.125, 0.2985], ["As", 0.375, 0.375, 0.2985], ["P", 0.125, 0.625, 0.2985], ["As", 0.375, 0.875, 0.2985], ["P", 0.625, 0.125, 0.2985], ["As", 0.875, 0.375, 0.2985], ["P", 0.625, 0.625, 0.2985], ["As", 0.875, 0.875, 0.2985], ["Ga", 0.0044, 0.0, 0.2558], ["Ga", 0.2456, 0.25, 0.2558], ["Ga", 0.0044, 0.5, 0.2558], ["Ga", 0.2456, 0.75, 0.2558], ["Ga", 0.5044, 0.0, 0.2558], ["Ga", 0.7456, 0.25, 0.2558], ["Ga", 0.5044, 0.5, 0.2558], ["Ga", 0.7456, 0.75, 0.2558], ["P", 0.125, 0.375, 0.2132], ["As", 0.375, 0.125, 0.2132], ["P", 0.125, 0.875, 0.2132], ["As", 0.375, 0.625, 0.2132], ["P", 0.625, 0.375, 0.2132], ["As", 0.875, 0.125, 0.2132], ["P", 0.625, 0.875, 0.2132], ["As", 0.875, 0.625, 0.2132], ["Ga", 0.0044, 0.25, 0.1706], ["Ga", 0.2456, 0.0, 0.1706], ["Ga", 0.0044, 0.75, 0.1706], ["Ga", 0.2456, 0.5, 0.1706], ["Ga", 0.5044, 0.25, 0.1706], ["Ga", 0.7456, 0.0, 0.1706], ["Ga", 0.5044, 0.75, 0.1706], ["Ga", 0.7456, 0.5, 0.1706], ["P", 0.125, 0.125, 0.1279], ["As", 0.375, 0.375, 0.1279], ["P", 0.125, 0.625, 0.1279], ["As", 0.375, 0.875, 0.1279], ["P", 0.625, 0.125, 0.1279], ["As", 0.875, 0.375, 0.1279], ["P", 0.625, 0.625, 0.1279], ["As", 0.875, 0.875, 0.1279], ["Ga", 0.0088, 0.9991, 0.0851], ["Ga", 0.2506, 0.2443, 0.082], ["Ga", 0.0055, 0.4952, 0.0834], ["Ga", 0.2436, 0.7513, 0.0837], ["Ga", 0.506, 0.9964, 0.0854], ["Ga", 0.7513, 0.2476, 0.0852], ["Ga", 0.5012, 0.5055, 0.0847], ["Ga", 0.7503, 0.744, 0.0882], ["P", 0.1319, 0.3778, 0.038], ["As", 0.3784, 0.1056, 0.038], ["P", 0.1145, 0.8679, 0.0393], ["As", 0.3849, 0.6445, 0.0393], ["P", 0.6266, 0.3729, 0.0441], ["As", 0.8979, 0.1375, 0.0407], ["P", 0.6399, 0.8738, 0.0471], ["As", 0.8653, 0.6178, 0.0433], ["Ga", 0.0457, 0.2402, 0.9887], ["Ga", 0.2255, 0.9957, 0.9947], ["Ga", 0.9715, 0.7477, 0.9976], ["Ga", 0.2832, 0.4889, 0.0012], ["Ga", 0.4992, 0.2577, 0.0028], ["Ga", 0.7844, 0.9787, 0.0092], ["Ga", 0.547, 0.757, 0.9968], ["Ga", 0.7177, 0.5185, 0.9997], ["Tb", 0.5383, 0.7323, 0.7318], ["Tb", 0.7614, 0.2716, 0.6699], ["Hf", 0.6115, 0.9177, 0.8316], ["O", 0.969, 0.3946, 0.85], ["O", 0.4307, 0.08, 0.6398], ["O", 0.4915, 0.2284, 0.8158], ["O", 0.1064, 0.1706, 0.4607], ["O", 0.068, 0.5317, 0.7839], ["O", 0.5554, 0.3148, 0.6522], ["O", 0.3666, 0.3491, 0.9895], ["O", 0.9725, 0.2964, 0.9414], ["O", 0.5873, 0.8934, 0.539], ["O", 0.183, 0.9036, 0.6632], ["Tb", 0.9296, 0.2062, 0.8636], ["Tb", 0.0686, 0.7778, 0.6261], ["Hf", 0.2224, 0.2011, 0.7392], ["Tb", 0.853, 0.068, 0.7616], ["O", 0.5534, 0.8705, 0.6256], ["O", 0.5848, 0.4187, 0.4772], ["O", 0.7274, 0.0622, 0.9653], ["Tb", 0.5587, 0.7243, 0.5755], ["O", 0.8781, 0.22, 0.8001], ["Tb", 0.3002, 0.1687, 0.8348], ["O", 0.9737, 0.9499, 0.6157], ["Tb", 0.9403, 0.4989, 0.9129], ["O", 0.3086, 0.3391, 0.6145], ["O", 0.5866, 0.7635, 0.7978], ["O", 0.7693, 0.4144, 0.6232], ["Tb", 0.3274, 0.5618, 0.6479], ["O", 0.9158, 0.0304, 0.8975], ["O", 0.9478, 0.9665, 0.4835], ["O", 0.4909, 0.5695, 0.6129], ["O", 0.7, 0.5834, 0.5565], ["O", 0.7228, 0.1741, 0.4654], ["Tb", 0.4941, 0.4374, 0.8163], ["Tb", 0.9819, 0.7662, 0.4969], ["Tb", 0.3798, 0.8939, 0.6628], ["O", 0.8765, 0.9595, 0.7041], ["O", 0.5351, 0.028, 0.4722], ["O", 0.7058, 0.7706, 0.7038], ["O", 0.2316, 0.7599, 0.7885], ["Tb", 0.5238, 0.1116, 0.7538], ["O", 0.9657, 0.8757, 0.7845], ["O", 0.9493, 0.2012, 0.6457], ["O", 0.5639, 0.2506, 0.951], ["O", 0.4555, 0.3852, 0.887], ["Tb", 0.1495, 0.9428, 0.7884], ["O", 0.5486, 0.5985, 0.8572], ["O", 0.6764, 0.0258, 0.791], ["O", 0.1069, 0.571, 0.8749], ["O", 0.6951, 0.1357, 0.7185], ["Tb", 0.0299, 0.3325, 0.5082], ["Tb", 0.0154, 0.5009, 0.6934], ["O", 0.7386, 0.0848, 0.5466], ["O", 0.3068, 0.0736, 0.7721], ["O", 0.7854, 0.4556, 0.954], ["O", 0.0302, 0.4757, 0.6286], ["O", 0.1355, 0.0615, 0.8427], ["O", 0.8759, 0.4077, 0.5368], ["O", 0.4301, 0.9103, 0.8412], ["O", 0.0988, 0.8163, 0.8743], ["O", 0.1487, 0.1241, 0.9661], ["Tb", 0.8801, 0.7727, 0.731], ["O", 0.6072, 0.0128, 0.8854], ["O", 0.4539, 0.5795, 0.7672], ["O", 0.3775, 0.0623, 0.5495], ["O", 0.9913, 0.6909, 0.6835], ["O", 0.5141, 0.2693, 0.5549], ["O", 0.5062, 0.9354, 0.7158], ["Tb", 0.4066, 0.9057, 0.5117], ["Tb", 0.7576, 0.5172, 0.4928], ["Tb", 0.8821, 0.5286, 0.5859], ["O", 0.8659, 0.8613, 0.9767], ["O", 0.8719, 0.3788, 0.4493], ["Tb", 0.6843, 0.9587, 0.6768], ["O", 0.8411, 0.6497, 0.785], ["Tb", 0.5677, 0.0518, 0.5839], ["O", 0.0667, 0.2157, 0.563], ["O", 0.3043, 0.5235, 0.8231], ["O", 0.855, 0.6168, 0.8681], ["O", 0.3728, 0.7241, 0.8969], ["O", 0.3744, 0.7032, 0.6935], ["O", 0.287, 0.5235, 0.9443], ["O", 0.7576, 0.2511, 0.8903], ["O", 0.7896, 0.7841, 0.4769], ["O", 0.9665, 0.5757, 0.4757], ["O", 0.187, 0.4278, 0.5331], ["Tb", 0.5469, 0.2305, 0.4891], ["O", 0.0238, 0.6496, 0.9557], ["Tb", 0.261, 0.5877, 0.7541], ["Tb", 0.7622, 0.9224, 0.9193], ["O", 0.3738, 0.1272, 0.898], ["Tb", 0.0046, 0.6984, 0.8286], ["Hf", 0.3954, 0.2396, 0.6583], ["O", 0.346, 0.2599, 0.4794], ["Tb", 0.2183, 0.6259, 0.542], ["O", 0.5578, 0.8433, 0.9497], ["Hf", 0.1475, 0.4352, 0.8341], ["Tb", 0.1075, 0.3021, 0.6213], ["Tb", 0.0441, 0.0398, 0.6743], ["Tb", 0.4255, 0.9258, 0.9107], ["O", 0.2106, 0.4809, 0.6995], ["O", 0.7295, 0.8149, 0.8606], ["O", 0.6484, 0.6169, 0.444], ["O", 0.208, 0.3056, 0.7884], ["Tb", 0.3155, 0.3022, 0.9258], ["O", 0.2471, 0.9033, 0.9464], ["O", 0.7213, 0.0989, 0.6299], ["Tb", 0.5941, 0.4169, 0.5945], ["O", 0.3986, 0.2374, 0.7205], ["Tb", 0.1013, 0.9893, 0.9029], ["Tb", 0.1872, 0.6942, 0.9198], ["Tb", 0.8898, 0.1024, 0.5879], ["Hf", 0.7138, 0.6417, 0.8307], ["Tb", 0.5692, 0.2092, 0.8831], ["O", 0.6907, 0.4668, 0.8093], ["O", 0.3695, 0.8755, 0.4458], ["Tb", 0.7693, 0.2538, 0.9552], ["O", 0.8742, 0.3866, 0.7192], ["O", 0.1795, 0.7432, 0.4843], ["Tb", 0.4788, 0.5653, 0.9186], ["O", 0.5932, 0.6066, 0.9758], ["O", 0.3918, 0.7254, 0.5406], ["O", 0.077, 0.0864, 0.7424], ["O", 0.014, 0.6956, 0.5606], ["O", 0.2292, 0.6747, 0.6086], ["Tb", 0.3948, 0.7154, 0.8289], ["Tb", 0.8693, 0.4167, 0.7865], ["Tb", 0.3118, 0.2492, 0.5469], ["O", 0.1958, 0.3017, 0.8732], ["O", 0.197, 0.1979, 0.6755], ["Tb", 0.7306, 0.9824, 0.4923]]}, "structure_after_r2scan": {"lattice_angstrom": [[11.115, 0.0, 0.0], [0.0, 11.115, 0.0], [0.0, 0.0, 32.583]], "sites_fractional": [["Ga", 0.0112, 0.038, 0.4376], ["Ga", 0.2377, 0.2349, 0.435], ["Ga", 0.9715, 0.4925, 0.425], ["Ga", 0.2462, 0.7667, 0.4306], ["Ga", 0.4751, 0.9799, 0.4204], ["Ga", 0.7722, 0.2628, 0.422], ["Ga", 0.5335, 0.4946, 0.4272], ["Ga", 0.7312, 0.74, 0.4241], ["P", 0.1267, 0.3788, 0.3899], ["As", 0.3647, 0.1302, 0.3838], ["P", 0.1172, 0.8844, 0.3887], ["As", 0.3708, 0.6154, 0.3919], ["P", 0.6299, 0.3679, 0.3801], ["As", 0.8868, 0.1235, 0.3828], ["P", 0.6242, 0.8779, 0.3831], ["As", 0.8728, 0.6322, 0.3804], ["Ga", 0.0118, 0.254, 0.3425], ["Ga", 0.2405, 0.9978, 0.3421], ["Ga", 0.0094, 0.757, 0.3418], ["Ga", 0.2455, 0.5002, 0.3442], ["Ga", 0.502, 0.2477, 0.3405], ["Ga", 0.7488, 0.0027, 0.3415], ["Ga", 0.4987, 0.7422, 0.3439], ["Ga", 0.7449, 0.5008, 0.3396], ["P", 0.125, 0.125, 0.2985], ["As", 0.375, 0.375, 0.2985], ["P", 0.125, 0.625, 0.2985], ["As", 0.375, 0.875, 0.2985], ["P", 0.625, 0.125, 0.2985], ["As", 0.875, 0.375, 0.2985], ["P", 0.625, 0.625, 0.2985], ["As", 0.875, 0.875, 0.2985], ["Ga", 0.0044, 0.0, 0.2558], ["Ga", 0.2456, 0.25, 0.2558], ["Ga", 0.0044, 0.5, 0.2558], ["Ga", 0.2456, 0.75, 0.2558], ["Ga", 0.5044, 0.0, 0.2558], ["Ga", 0.7456, 0.25, 0.2558], ["Ga", 0.5044, 0.5, 0.2558], ["Ga", 0.7456, 0.75, 0.2558], ["P", 0.125, 0.375, 0.2132], ["As", 0.375, 0.125, 0.2132], ["P", 0.125, 0.875, 0.2132], ["As", 0.375, 0.625, 0.2132], ["P", 0.625, 0.375, 0.2132], ["As", 0.875, 0.125, 0.2132], ["P", 0.625, 0.875, 0.2132], ["As", 0.875, 0.625, 0.2132], ["Ga", 0.0044, 0.25, 0.1706], ["Ga", 0.2456, 0.0, 0.1706], ["Ga", 0.0044, 0.75, 0.1706], ["Ga", 0.2456, 0.5, 0.1706], ["Ga", 0.5044, 0.25, 0.1706], ["Ga", 0.7456, 0.0, 0.1706], ["Ga", 0.5044, 0.75, 0.1706], ["Ga", 0.7456, 0.5, 0.1706], ["P", 0.125, 0.125, 0.1279], ["As", 0.375, 0.375, 0.1279], ["P", 0.125, 0.625, 0.1279], ["As", 0.375, 0.875, 0.1279], ["P", 0.625, 0.125, 0.1279], ["As", 0.875, 0.375, 0.1279], ["P", 0.625, 0.625, 0.1279], ["As", 0.875, 0.875, 0.1279], ["Ga", 0.0075, 0.0, 0.0851], ["Ga", 0.2493, 0.245, 0.082], ["Ga", 0.0043, 0.497, 0.0835], ["Ga", 0.242, 0.7528, 0.0837], ["Ga", 0.5032, 0.9996, 0.0846], ["Ga", 0.7492, 0.2495, 0.0851], ["Ga", 0.4993, 0.5073, 0.0847], ["Ga", 0.7488, 0.7444, 0.0881], ["P", 0.1309, 0.378, 0.038], ["As", 0.3751, 0.1111, 0.0359], ["P", 0.1101, 0.8677, 0.0394], ["As", 0.3819, 0.6457, 0.0391], ["P", 0.6218, 0.3739, 0.045], ["As", 0.8953, 0.139, 0.0407], ["P", 0.6352, 0.8727, 0.0475], ["As", 0.8607, 0.6155, 0.043], ["Ga", 0.038, 0.2424, 0.9895], ["Ga", 0.2179, 0.9982, 0.9949], ["Ga", 0.963, 0.7496, 0.9978], ["Ga", 0.276, 0.4931, 0.0006], ["Ga", 0.4968, 0.266, 0.0005], ["Ga", 0.7779, 0.9806, 0.0102], ["Ga", 0.5437, 0.7552, 0.9964], ["Ga", 0.7106, 0.5152, 0.9992], ["Tb", 0.5198, 0.733, 0.7323], ["Tb", 0.7438, 0.2719, 0.6706], ["Hf", 0.5945, 0.918, 0.8331], ["O", 0.953, 0.3991, 0.8487], ["O", 0.4153, 0.0799, 0.6402], ["O", 0.4749, 0.2272, 0.8154], ["O", 0.0999, 0.168, 0.4596], ["O", 0.0477, 0.5379, 0.7825], ["O", 0.5382, 0.3153, 0.6533], ["O", 0.3812, 0.3737, 0.983], ["O", 0.9734, 0.2985, 0.9407], ["O", 0.5745, 0.8905, 0.5378], ["O", 0.1643, 0.9042, 0.6606], ["Tb", 0.9274, 0.2066, 0.8613], ["Tb", 0.051, 0.7782, 0.6246], ["Hf", 0.2024, 0.1993, 0.7397], ["Tb", 0.8362, 0.0643, 0.7619], ["O", 0.5354, 0.8714, 0.6246], ["O", 0.5805, 0.4172, 0.4762], ["O", 0.7115, 0.0601, 0.9674], ["Tb", 0.5448, 0.7227, 0.5756], ["O", 0.8655, 0.2208, 0.7988], ["Tb", 0.2834, 0.1747, 0.8356], ["O", 0.9533, 0.9511, 0.6139], ["Tb", 0.9287, 0.5005, 0.9128], ["O", 0.2947, 0.3373, 0.6145], ["O", 0.5651, 0.7636, 0.7993], ["O", 0.7539, 0.4129, 0.6227], ["Tb", 0.3082, 0.5587, 0.6468], ["O", 0.8992, 0.0351, 0.9011], ["O", 0.9329, 0.9597, 0.479], ["O", 0.4745, 0.568, 0.6129], ["O", 0.6845, 0.5822, 0.5562], ["O", 0.7149, 0.1659, 0.462], ["Tb", 0.4745, 0.4365, 0.8162], ["Tb", 0.9774, 0.763, 0.4948], ["Tb", 0.3613, 0.891, 0.662], ["O", 0.8577, 0.9586, 0.7029], ["O", 0.5249, 0.0261, 0.4719], ["O", 0.6867, 0.7712, 0.7028], ["O", 0.2209, 0.7647, 0.7859], ["Tb", 0.5034, 0.1087, 0.755], ["O", 0.9449, 0.8772, 0.7841], ["O", 0.9318, 0.2023, 0.6454], ["O", 0.5656, 0.2522, 0.9499], ["O", 0.4307, 0.3795, 0.8871], ["Tb", 0.1304, 0.9424, 0.793], ["O", 0.5299, 0.5932, 0.8584], ["O", 0.6595, 0.0225, 0.7916], ["O", 0.089, 0.5795, 0.8726], ["O", 0.6741, 0.1318, 0.7183], ["Tb", 0.0175, 0.337, 0.5067], ["Tb", 0.9976, 0.4996, 0.693], ["O", 0.7166, 0.0902, 0.5437], ["O", 0.2857, 0.0743, 0.774], ["O", 0.7794, 0.4495, 0.9546], ["O", 0.017, 0.4769, 0.6276], ["O", 0.1075, 0.0767, 0.8445], ["O", 0.8637, 0.4126, 0.5363], ["O", 0.4124, 0.914, 0.8425], ["O", 0.0938, 0.8283, 0.8683], ["O", 0.1473, 0.1314, 0.9666], ["Tb", 0.8619, 0.7717, 0.7297], ["O", 0.5919, 0.014, 0.8864], ["O", 0.4381, 0.577, 0.7667], ["O", 0.3609, 0.0564, 0.5487], ["O", 0.9716, 0.6899, 0.6815], ["O", 0.4987, 0.2645, 0.5557], ["O", 0.4842, 0.9335, 0.7158], ["Tb", 0.3922, 0.9, 0.5101], ["Tb", 0.7471, 0.5274, 0.4919], ["Tb", 0.8658, 0.5309, 0.586], ["O", 0.8592, 0.8646, 0.9776], ["O", 0.8646, 0.3791, 0.4489], ["Tb", 0.6639, 0.9614, 0.6765], ["O", 0.8168, 0.6518, 0.7846], ["Tb", 0.5489, 0.0503, 0.583], ["O", 0.0462, 0.2165, 0.5619], ["O", 0.2861, 0.5279, 0.8223], ["O", 0.8357, 0.6154, 0.8677], ["O", 0.362, 0.7235, 0.8984], ["O", 0.3554, 0.7001, 0.6932], ["O", 0.26, 0.5279, 0.9442], ["O", 0.7495, 0.2495, 0.8877], ["O", 0.7804, 0.7635, 0.4783], ["O", 0.9761, 0.5671, 0.476], ["O", 0.1778, 0.4248, 0.5328], ["Tb", 0.5444, 0.2269, 0.4903], ["O", 0.007, 0.6569, 0.9535], ["Tb", 0.2457, 0.5911, 0.7527], ["Tb", 0.7451, 0.9196, 0.9212], ["O", 0.3538, 0.1274, 0.8991], ["Tb", 0.9807, 0.7002, 0.8277], ["Hf", 0.3782, 0.2383, 0.6592], ["O", 0.3419, 0.2574, 0.4786], ["Tb", 0.2057, 0.6239, 0.5407], ["O", 0.5511, 0.8445, 0.9499], ["Hf", 0.1295, 0.4413, 0.8323], ["Tb", 0.0923, 0.3013, 0.6203], ["Tb", 0.0254, 0.0398, 0.6739], ["Tb", 0.4116, 0.9259, 0.912], ["O", 0.1922, 0.4783, 0.6988], ["O", 0.7142, 0.8152, 0.8605], ["O", 0.6374, 0.6153, 0.4401], ["O", 0.1876, 0.3093, 0.7875], ["Tb", 0.2864, 0.2963, 0.9275], ["O", 0.2309, 0.9028, 0.9467], ["O", 0.7034, 0.1012, 0.6287], ["Tb", 0.5769, 0.4144, 0.5949], ["O", 0.379, 0.2347, 0.7212], ["Tb", 0.0851, 0.9931, 0.904], ["Tb", 0.1719, 0.6996, 0.9182], ["Tb", 0.8703, 0.1069, 0.5869], ["Hf", 0.6925, 0.6411, 0.8313], ["Tb", 0.5564, 0.2123, 0.8833], ["O", 0.6706, 0.4669, 0.8089], ["O", 0.3671, 0.8725, 0.443], ["Tb", 0.769, 0.2457, 0.9524], ["O", 0.8538, 0.3864, 0.7187], ["O", 0.1775, 0.7478, 0.4829], ["Tb", 0.4592, 0.5551, 0.9209], ["O", 0.589, 0.6058, 0.9745], ["O", 0.3811, 0.7198, 0.5394], ["O", 0.0583, 0.0838, 0.7428], ["O", 0.0037, 0.6961, 0.5584], ["O", 0.2156, 0.6776, 0.6073], ["Tb", 0.3771, 0.7164, 0.8296], ["Tb", 0.8497, 0.4183, 0.7864], ["Tb", 0.2989, 0.2462, 0.5457], ["O", 0.1772, 0.3101, 0.8723], ["O", 0.1793, 0.1964, 0.6757], ["Tb", 0.7176, 0.9757, 0.4913]]}, "definitions": "The barrier for holes is the channel's valence edge less the insulator's, and that for electrons is the insulator's conduction edge less the channel's. By our own rule, the glass's valence edge passes over one filled level for every 20 anions, which in oxides usually puts it 0.2 to 0.7 eV under the highest, and with nitrogen can put it further. Its conduction edge passes over up to as many empty levels that are spread over fewer than ten atoms.", "run_times": ["r²SCAN and HSE06 on the channel's crystal in our DFT code (8 atoms): 49 s on 16 vCPUs (AMD EPYC).", "melt, quench and vibrations of the glass with PET-MAD, 6 runs (97 atoms): 772 to 885 s each on 4 vCPUs (Intel Xeon).", "r²SCAN relaxation of the glass in our DFT code, 6 runs (97 atoms): 144 to 736 s each on 16 vCPUs (AMD EPYC, Intel Xeon).", "levels of the glass in our DFT code, once with HSE06 and twice with dielectric-dependent PBE0, 6 runs (97 atoms): 218 to 543 s each on 16 vCPUs (AMD EPYC, Intel Xeon).", "melt and quench of the insulator on the channel with PET-MAD, 10 runs (220 atoms): 652 to 1,135 s each on 16 vCPUs (AMD EPYC, Intel Xeon).", "r²SCAN relaxation of the stack in our DFT code, 10 runs (220 atoms): 231 to 627 s each on 16 vCPUs (AMD EPYC, Intel Xeon)."]}